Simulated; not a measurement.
{"formula": "Ca5AgGa2", "space_group": "I4/mcm", "property": "Bader charges", "method": {"name": "r²SCAN, with Bader's analysis of the density", "program": "our DFT code", "known_error": "In our tests on over 100 crystals, our DFT code's and VASP's mean charges of an element differed by 0.01 e in the median, and by about 0.3 e at most, in perchlorates, where our DFT code's match a calculation with all the electrons."}, "notes": ["A Bader charge is not an oxidation state: in a salt it's usually smaller, and in an alloy it also counts how the atoms share the space.", "Our own script averages the atoms' charges, and gives any maximum of the density on a bond between two like atoms of a non-metal or metalloid to those atoms.", "Electrons between the atoms, as in an electride, count as an atom's unless the density has a maximum there."], "values": {"mean_charges_e": {"Ca": 1.27, "Ag": -2.16, "Ga": -2.09}, "mean_basin_volumes_Å3": {"Ca": 17.8, "Ag": 56.1, "Ga": 45.0}}, "structure": {"cell": {"a": 8.051, "c": 14.5}, "sites": [["Ca", "4c", 0, 0, 0], ["Ca", "16l", 0.171, 0.671, 0.1406], ["Ag", "4a", 0, 0, 0.25], ["Ga", "8h", 0.3829, 0.8829, 0]], "relaxed_in": "r²SCAN", "starting_structure": "a calculated one from the Alexandria database"}, "ground_state": {"method": "r²SCAN", "program": "our DFT code", "energy_above_hull_meV_per_atom": 15, "magnetic_order": "none"}, "run_times": {"this_property": ["Our DFT code, r²SCAN single point with Bader charges (16 atoms, 200 k-points): 36 s on 4 vCPUs (AMD EPYC)."]}}